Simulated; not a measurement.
{"formula": "Nb5Cr4Al", "space_group": "P4/mmm", "property": "plasma frequency and Fermi velocity", "method": {"name": "r²SCAN", "program": "The DFT code and BoltzTraP2 26.3.1", "known_error": "In our tests on 28 metals, its plasma frequencies missed the measured ones by 13% in the median and were mostly too high, most of all in the magnets Fe and FeSn, at 1.7 and 2.6 times the measured."}, "notes": ["BoltzTraP2 interpolated the bands from 3165 irreducible k-points. The sums over the Fermi surface are at 300 K, without spin–orbit coupling. The plasma frequency is Drude's, unscreened. All electrons are taken to have one mean free path λ, which isn't calculated. Correlations that make electrons heavier are left out.", "These are the figures of the magnetic order that is given, and can change much with that order.", "The remaining notes are on the crystal's structure and ground state.", "r²SCAN puts the magnetic metals Cr, Fe and Co too low in energy beside many of their compounds, so one that has been made can seem unstable, most of all where that element is among its competing phases.", "r²SCAN can give a metal moments that are too large, or that the real one lacks, and can choose the wrong order."], "caution": "The crystal's structure or ground state is in some doubt; see the notes after the results.", "values": {"plasma_frequency_eV": 3.41, "rms_fermi_velocity_1e5_m_per_s": 3.43, "resistivity_times_mean_free_path_1e-16_ohm_m2": 16.0, "lowest_plasma_frequency_eV": 1.65, "highest_plasma_frequency_eV": 4.01, "resistivity_times_mean_free_path_along_best_axis_1e-16_ohm_m2": 11.9, "resistivity_times_mean_free_path_along_worst_axis_1e-16_ohm_m2": 54.3}, "structure": {"cell": {"a": 3.133, "c": 15.552}, "sites": [["Nb", "1a", 0, 0, 0], ["Nb", "2g", 0, 0, 0.1989], ["Nb", "2g", 0, 0, 0.3904], ["Cr", "2h", 0.5, 0.5, 0.0984], ["Cr", "2h", 0.5, 0.5, 0.2998], ["Al", "1d", 0.5, 0.5, 0.5]], "relaxed_in": "r²SCAN", "starting_structure": "a guess, made by putting other elements into a known structure and scaling its cell"}, "ground_state": {"method": "r²SCAN", "program": "dft", "energy_above_hull_meV_per_atom": 192, "magnetic_order": "antiferromagnetic", "kind_of_order_is_decided_in_this_method": false}, "notes_on_the_results": {"notes": ["The plasma frequency is 4.01 eV in the ab plane and 1.65 along c, with a root mean square of 3.41. On their own k-mesh, these sums have 0.58 states per eV and atom at the Fermi level.", "The resistivity times λ is 11.9 × 10⁻¹⁶ Ω m² in the ab plane and 54.3 along c, with a harmonic mean of 16.0.", "The remaining notes are on the crystal's structure and ground state.", "The magnetic order is undecided, since the lowest states are too close to rank with confidence."]}, "run_times": {"this_property": ["r²SCAN single point with band energies, 21 runs (20 atoms, 288 k-points, spin-polarised): from 32 s (bands at 42 k-points) to 1.9 min (bands at 320 k-points) on 16 vCPUs (AMD EPYC), summing to 25 min.", "BoltzTraP2, band interpolation and Boltzmann transport, 4 runs (20 atoms, 44 bands): from 4 s (108 irreducible k-points) to 23 s (1,221 irreducible k-points) on 4 vCPUs (AMD EPYC), summing to 40 s.", "BoltzTraP2, band interpolation and Boltzmann transport (20 atoms, 44 bands, 3,165 irreducible k-points): 90 s on 32 vCPUs (AMD EPYC).", "Together these used 7.4 vCPU-hours."]}}